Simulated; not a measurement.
{"property": "core-level binding energies and their shifts (XPS)", "surface": "Si(100)-(2×1), with one Cl on each dimer atom", "species": "RuO4 (ruthenium tetroxide), adsorbed whole. 2 of its O are each bonded to 1 Si of the surface. Within the slab 1 Si–Si and 1 Si–Cl bonds opened and 1 Si–Cl bond formed.", "structure_from": "r²SCAN+rVV10 in our DFT code relaxed it, after a search with a learned potential. It's the lowest structure found in which the adsorbate stays whole, but the search also met a lower product of a reaction. In that functional it lies at -1.81 eV from the clean slab and the free adsorbate.", "series": ["Core levels after adsorption of compounds of Ru on Si(100)-(2×1), with one Cl on each dimer atom, changing the ligands", "Core levels after adsorption of RuO4 on the Cl-ended (100) faces of Si and Ge, changing the share of Ge", "Core levels after adsorption of RuO4 on Si(100), changing how the surface is ended"], "slab": "The slab was cut from the bulk crystal, with 7 atomic layers and an H-capped back. The lowest 2 layers and their H are held. Here its cell has 56 Si, 16 H, 8 Cl, Ru and 4 O in all, on 1.18 nm², which makes 0.85 of the added species per nm².", "definition": "A binding energy is the energy that takes one electron out of that atom's core shell, with the other electrons relaxed and the nuclei held, as in the main line of an X-ray photoelectron spectrum (XPS). It counts from the clean face's vacuum level, with the substrate's own lines held where they are on the clean face, as spectra are aligned in practice. A measured spectrum counts from the sample's Fermi level, and so lies several eV lower, so it's the distances between the lines here, the substrate's included, that compare with one. A shift is this line less the other, so that a positive one is a higher binding energy. Its initial-state part is the change in the depth of the shell's Kohn–Sham level without a hole, and its final-state part is the rest, which is negative where the hole is better screened. Satellites, multiplets and vibrations are left out.", "method": "Plane-wave PAW DFT in VASP 6.6.1, in r²SCAN, HSE06 and PBEsol, all on that one structure, with a cutoff of 450 eV, real-space projectors, Gaussian smearing of 0.05 eV, a shifted 2×2 mesh, and the Coulomb kernel cut off across the vacuum. The PAW files are Si_GW, H, Cl_GW, Ru and O. Each energy is the difference of two self-consistent total energies, with and without the hole (ΔSCF). The hole is spherical and has no spin, and the rest of the core is frozen. The runs have no spin. The electron leaves the slab. Our own classical correction turns the thin slab, with a hole in every cell, into a thick solid with one hole. It treats the hole as a charge in a layered dielectric (after Komsa and Pasquarello, Phys. Rev. Lett. 110, 095505, 2013), whose permittivity is the slab's own answer to a field in r²SCAN. With a hole the bands' fillings are held, with few or no empty bands, so VASP's warnings of too few bands and of their order are expected. The energy is minimised until a step gains under 3 meV, or for at most 16 steps (twice, if those still gain over 30), in PBEsol from the ground state's orbitals, and then in each other functional from the last one's. That aims at the state which grows out of the ground state, though where the hole pulls an empty level down, electrons can drift into it. HSE06 took one point of that mesh, plus r²SCAN's change from there to the whole mesh. Charges are Bader's, from critic2, and count the hole's own. They're only a rough guide to a shift, since a hole makes its atom's basin swell, and the border between two atoms of one element moves easily. So a species' gain of Bader electrons overstates what the hole draws from the slab, most of all where its atom is bonded to the surface. A bond here is a distance within about 0.4 Å of the sum of two covalent radii.", "scale": "The calculation gives only differences, so each functional is made to match one measured line of each element, which no shift depends on: Ru 3d5/2 at 280 eV from the Fermi level in ruthenium (as given by the X-Ray Data Booklet), with HSE06 made to match r²SCAN on RuCp2 gas instead; O 1s at 539.9 eV in H2O gas (as given by Ozaki et al., 2016); Si 2p3/2 at 107.1 eV in SiH4 gas (our estimate from the 107.3 eV that Ozaki et al., 2016 give for Si 2p, which we take for the doublet's centre); Cl 2p3/2 at 207.39 eV in HCl gas (as given by Beach, 1985). ", "known_errors": "Our lab check was on bare and ended faces of Si, Ge, diamond and SiC, small organic molecules on Si and Ge, and bare III–V faces. r²SCAN missed 31 measured shifts between two lines of one element in one sample by 0.12 eV on average, or 25% of their mean size (HSE06 by 0.12 eV and PBEsol by 0.14 eV), and by 0.6 at most, and had the right sign in 24 of the 25 of 0.2 eV or more. It missed 6 distances between lines of unlike elements by 0.17 eV on average, or 0.06% (HSE06 by 0.16 eV and PBEsol by 0.24 eV), and by 0.3 at most. In a change of those from one species or surface to another it missed by 0.23 eV, or 25% of the changes' mean size. That met our own marks. It had no case like this one, with such a species on this sort of substrate, so these values' errors may be larger. A transition metal's own line in a compound is less sure: r²SCAN missed 6 measured shifts of Ti, Cr, Fe and Co between gases by 0.45 eV on average, or 18% (HSE06 by 0.30 eV). The scale of Ru is set in a metallic crystal, and carries over to other materials less well. On such scales r²SCAN's binding energies of gases were off from measurements by -0.1 to +0.1 eV for Sn, -1.2 to -0.3 eV for Ti, -1.1 to -0.3 eV for Cr, +0.3 to +0.4 eV for Fe and +0.2 to +0.9 eV for Co (at most 0.3%), and no other element was tested. A distance between such a line and another element's has that error too, and shifts between like compounds should be surer. On the molecules by which we chose the PAW files, r²SCAN's shifts differed on average from those of all-electron PySCF, whose whole core relaxes, by 0.34 eV for Ru (5%; 3 molecules; 0.07 eV in the final-state part alone), 0.03 eV for O (2%; 8 molecules; 0.05 eV in the final-state part alone), 0.18 eV for Si (7%; 6 molecules; 0.11 eV in the final-state part alone) and 0.09 eV for Cl (3%; 7 molecules; 0.03 eV in the final-state part alone). In tests on a few insulators and semiconductors, a line moved by 0.03 eV on average and 0.16 at most with the holes twice as far apart, at the same coverage (21 holes, in PBEsol); by 0.03 eV on average and 0.10 at most with a thicker slab (9 holes, in PBEsol); by 0.01 eV on average and 0.08 at most with a finer k-mesh (15 holes, in PBEsol); by 0.03 eV on average and 0.13 at most with a cutoff of 600 eV and exact projectors (9 holes, in r²SCAN). No shift of a surface species from a free molecule was checked against measurements, and such a one also has the error of the face's vacuum level. The lines are for this coverage, and include the field of the species in the other cells. In three PBEsol tests outside metals, a quarter of the coverage moved a line by 0.14 to 0.37 eV, or 14 to 27% of the species' change to the vacuum level. A line also depends on its structure: bonds 0.02 Å shorter moved one molecule's Hf 4f by 0.22 eV.", "substrate": {"about": "Its own lines are of a hole on one atom near the clean slab's middle, which is only 6 Å under its outermost atoms, moved by their initial-state shifts to the mean of that element's atoms there.", "binding_energy_eV": {"Si 2p3/2": {"r²SCAN": 104.93, "HSE06": 105.07, "PBEsol": 105.01}}, "standard_deviation_of_those_atoms'_levels_in_r²SCAN_eV": {"Si": 0.14}, "electronic_permittivity_in_the_slab's_middle_in_r²SCAN": 11.7, "change_of_the_vacuum_level_from_the_clean_face's_in_r²SCAN_eV": 0.13}, "lines": [{"line": "Ru 3d5/2", "atom": "Ru1", "which_is": "Ru in RuO4, bonded to 4 O", "atoms_like_it_with_itself": 1, "bond_lengths_ang": {"O": [1.67, 1.67, 1.9, 1.91]}, "height_over_the_clean_face's_outermost_heavy_atom_ang": 1.5, "rerun": "So r²SCAN and HSE06 were run again from r²SCAN's own ground state, which stops sooner, with less of that transfer, and those are the values here. Where a transfer is real, the first value may be the better one. PBEsol's correction for the images takes the new dipole too. At first r²SCAN gave 289.76 eV.", "doubt": "Its energy was slow to settle, probably as electrons drifted into a level that the hole pulls down. So every functional's value may include some or all of that transfer, and a measured line may be split, or lie higher. The functionals differ by over 1 eV, which is far more than usual.", "binding_energy_eV": {"r²SCAN": 290.44, "HSE06": 290.95, "PBEsol": 289.65}, "shifts": [{"from": "free RuO4's Ru bonded to 4 O", "eV": {"r²SCAN": -5.21, "HSE06": -5.27, "PBEsol": -5.19}, "initial-state_part_in_r²SCAN_eV": -2.44, "final-state_part_in_r²SCAN_eV": -2.77}], "in_r²SCAN": {"bader_charge_without_and_with_the_hole_e": [1.88, 1.48], "species'_gain_of_bader_electrons_with_the_hole": 0.62, "correction_for_the_hole's_images_already_included_eV": 2.71}}, {"line": "O 1s", "atom": "O2", "which_is": "O in RuO4, bonded to Ru, and to Si of the surface", "atoms_like_it_with_itself": 2, "bond_lengths_ang": {"Ru": [1.91], "surface Si": [1.7]}, "height_over_the_clean_face's_outermost_heavy_atom_ang": -0.2, "doubt": "Its energy was slow to settle, probably as electrons drifted into a level that the hole pulls down. So every functional's value may include some or all of that transfer, and a measured line may be split, or lie higher. ", "binding_energy_eV": {"r²SCAN": 536.39, "HSE06": 536.43, "PBEsol": 536.51}, "shifts": [{"from": "free RuO4's O bonded to Ru", "eV": {"r²SCAN": -2.93, "HSE06": -2.95, "PBEsol": -2.91}, "initial-state_part_in_r²SCAN_eV": -1.16, "final-state_part_in_r²SCAN_eV": -1.77}], "in_r²SCAN": {"bader_charge_without_and_with_the_hole_e": [-1.18, -0.77], "species'_gain_of_bader_electrons_with_the_hole": 0.31, "correction_for_the_hole's_images_already_included_eV": 2.77}}, {"line": "O 1s", "atom": "O3", "which_is": "O in RuO4, bonded to Ru", "atoms_like_it_with_itself": 2, "bond_lengths_ang": {"Ru": [1.67]}, "height_over_the_clean_face's_outermost_heavy_atom_ang": 2.4, "rerun": "So r²SCAN and HSE06 were run again from r²SCAN's own ground state, which stops sooner, with less of that transfer, and those are the values here. Where a transfer is real, the first value may be the better one. PBEsol's correction for the images takes the new dipole too. At first r²SCAN gave 536.00 eV.", "doubt": "Its energy was slow to settle, probably as electrons drifted into a level that the hole pulls down. So every functional's value may include some or all of that transfer, and a measured line may be split, or lie higher. ", "binding_energy_eV": {"r²SCAN": 536.56, "HSE06": 536.64, "PBEsol": 536.54}, "shifts": [{"from": "free RuO4's O bonded to Ru", "eV": {"r²SCAN": -2.75, "HSE06": -2.74, "PBEsol": -2.87}, "initial-state_part_in_r²SCAN_eV": -0.35, "final-state_part_in_r²SCAN_eV": -2.4}], "in_r²SCAN": {"bader_charge_without_and_with_the_hole_e": [-0.58, -0.41], "species'_gain_of_bader_electrons_with_the_hole": 0.44, "correction_for_the_hole's_images_already_included_eV": 2.82}}, {"line": "Si 2p3/2", "atom": "Si4", "which_is": "surface Si bonded to 2 Si, and to 2 O of the species", "atoms_like_it_with_itself": 1, "bond_lengths_ang": {"Si": [2.38, 2.44], "species O": [1.69, 1.7]}, "height_over_the_clean_face's_outermost_heavy_atom_ang": -1.1, "binding_energy_eV": {"r²SCAN": 106.31, "HSE06": 106.48, "PBEsol": 106.22}, "shifts": [{"from": "the substrate's own line", "eV": {"r²SCAN": 1.39, "HSE06": 1.41, "PBEsol": 1.22}, "initial-state_part_in_r²SCAN_eV": 0.85, "final-state_part_in_r²SCAN_eV": 0.54}], "in_r²SCAN": {"bader_charge_without_and_with_the_hole_e": [1.66, 0.92], "correction_for_the_hole's_images_already_included_eV": 2.63}}, {"line": "Cl 2p3/2", "atom": "Cl5", "which_is": "surface Cl bonded to Si", "atoms_like_it_with_itself": 1, "bond_lengths_ang": {"Si": [2.11]}, "height_over_the_clean_face's_outermost_heavy_atom_ang": -1.7, "binding_energy_eV": {"r²SCAN": 204.71, "HSE06": 204.73, "PBEsol": 204.65}, "in_r²SCAN": {"bader_charge_without_and_with_the_hole_e": [-0.73, -0.09], "correction_for_the_hole's_images_already_included_eV": 2.54}}, {"line": "Si 2p3/2", "atom": "Si6", "which_is": "surface Si bonded to Cl and 3 Si", "atoms_like_it_with_itself": 1, "bond_lengths_ang": {"Cl": [2.11], "Si": [2.33, 2.35, 2.37]}, "height_over_the_clean_face's_outermost_heavy_atom_ang": -3.2, "binding_energy_eV": {"r²SCAN": 105.75, "HSE06": 105.92, "PBEsol": 105.74}, "shifts": [{"from": "the substrate's own line", "eV": {"r²SCAN": 0.82, "HSE06": 0.85, "PBEsol": 0.73}, "initial-state_part_in_r²SCAN_eV": 0.67, "final-state_part_in_r²SCAN_eV": 0.15}], "in_r²SCAN": {"bader_charge_without_and_with_the_hole_e": [0.43, -0.64], "correction_for_the_hole's_images_already_included_eV": 2.47}}], "agreement_of_the_functionals": {"shifts_whose_sign_they_agree_on": 5, "shifts_whose_sign_they_disagree_on": 0, "their_mean_span": "0.11 eV, or 4% of the shifts' mean size"}, "clean_face's_top_atoms'_binding_energies_in_r²SCAN_eV": ["Cl bonded to Si, 0.0 Å deep: 204.56", "Si bonded to Cl and 3 Si, 1.9 Å deep: 105.80", "Si bonded to 4 Si, 3.2 Å deep: 104.85"], "structure": {"about": "In Å, with z along the outward normal. The atoms with lines are numbered, and the rest of the species and the slab's nearest atoms follow.", "cell_ang": [[10.872, 0.0, 0.0], [0.0, 10.872, 0.0], [0.0, 0.0, 24.0]], "atoms": ["Ru1 0.00 0.00 0.00", "O2 0.84 0.14 -1.71", "O3 0.48 -1.37 0.81", "Si4 -0.50 -0.31 -2.66", "Cl5 -3.15 -0.05 -3.26", "Si6 -3.51 -1.46 -4.78", "O -0.25 1.50 0.69", "O -1.40 -0.38 -1.23", "Si -4.76 0.01 -6.09", "Si -4.20 -3.29 -3.49", "Si -1.89 -2.59 -6.10", "Si 0.47 -2.35 -3.41", "Si -0.38 1.29 -4.50", "Si 3.09 0.56 -3.43", "Si 1.43 2.34 -3.47", "Cl 0.90 3.19 -1.67", "Cl 3.89 0.07 -1.60", "Cl 1.29 -3.25 -1.75", "Si 2.17 -1.27 -4.65", "Cl -4.63 -2.73 -1.57", "Cl -4.53 2.74 -1.60"]}, "run_times": ["the ground state of a slab in VASP, in PBEsol and then r²SCAN, with its answer to a field (85 atoms): 800 s on 16 vCPUs (AMD EPYC).", "the ground state of a slab in VASP, in PBEsol and then r²SCAN and then HSE06 (85 atoms): 612 s on 16 vCPUs (Intel Xeon).", "a core hole of a slab in VASP, in PBEsol and then r²SCAN, 6 runs (85 atoms): 269 to 658 s each on 16 vCPUs (AMD EPYC, Intel Xeon).", "a core hole of a slab in VASP, in PBEsol and then r²SCAN and then HSE06, 6 runs (85 atoms): 402 to 1,096 s each on 16 vCPUs (AMD EPYC, Intel Xeon).", "a core hole of a slab in VASP, in r²SCAN, 2 runs (85 atoms): 343 to 467 s each on 16 vCPUs (AMD EPYC).", "a core hole of a slab in VASP, in r²SCAN and then HSE06, 2 runs (85 atoms): 786 to 1,012 s each on 16 vCPUs (AMD EPYC)."]}